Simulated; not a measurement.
{"step": "PF* → F* + P*", "face": "CsCl-type RuSi(110)", "about": "Part of a network of reactions for the thermal atomic layer deposition of RuSi on itself. The slab was cut from the crystal at rev-vdW-DF2's lattice (a = 2.931 Å), and is 6.3 Å thick, with its lowest 50% of atoms held and Ru and Si outermost. In rev-vdW-DF2 it had the lowest surface energy of 8 endings of 5 low-index faces that aren't polar, each in its smallest cell, at chemical potentials midway between those of the film's equilibria with its two neighbouring solids. In rev-vdW-DF2's tests of this slab with Cl, CO and an adatom, a finer k-mesh than the energies' moved an energy of adsorption by up to 0.03 eV (1.5%), a wider cell (where the site was the same) by 0.02 eV (1.1%), and more held layers by 0.04 eV (2.2%), where the percentages are of those energies' mean size. The film is taken to be this form of the crystal, though it may grow in another, or be amorphous.", "method": "Plane-wave PAW DFT in our DFT code. rev-vdW-DF2 made the structures and vibrations, from starts that learned potentials proposed, and r²SCAN+rVV10, optB88-vdW and RPBE are single points on those structures. optB88-vdW is close kin to rev-vdW-DF2, so their agreement shows little, and RPBE has no dispersion, so it binds large fragments too weakly. A star marks what is adsorbed. Each fragment is alone in its cell on a clean face, where a film that grows is crowded and rough. Energies are electronic, with no zero-point energy unless they say so. The slab is Ru32Si32, with its lowest 32 atoms held, in a cell of 0.97 nm² by 22.5 Å, with a dipole correction. Its k-mesh is 2×2 shifted for structures and 3×3 for energies, which are extrapolated from a Gaussian smearing of 0.2 eV. Each energy had a search for lower electronic states. rev-vdW-DF2's also tested for a magnet, and the other methods have spin only where it found one. Wavenumbers are with the slab held still, so by the reduced mass the stretch of a bond to one of its atoms is too low, by up to about half where that atom is much the lighter. Reactants and products are each at their lowest found, and apart, from runs that aren't among those timed here. Atoms count as bonded within 1.22 times the sum of their covalent radii plus 0.1 Å, and hollows of different stacking aren't told apart.", "search": "The learned potential PET-MAD began 18 scans and 40 guesses with the bonds half made, and refined the lowest, which it also tried at 24 other places. Another learned potential climbed from 32 copies of the lowest tops. DFT tried 1 of the lowest paths, and a lower one may exist. Moves between sites and conformers are taken to be faster than the step. One calculator jumped between all these structures, which is the likely cause of any warning on its trajectory's energy.", "known_errors": ["Against 15 barriers of small molecules on Ru, Rh, Ir and NiAl, derived from measurements (three are those of functionals that match molecular beams, one of them RPBE), the mean absolute error was 0.41 eV (46% of the mean size) in rev-vdW-DF2, 0.50 (55%) in r²SCAN+rVV10, 0.35 (39%) in optB88-vdW and 0.16 (18%) in RPBE. On average rev-vdW-DF2 put the 7 from the gas 0.56 eV (77%) too low, the 5 splittings on the surface 0.29 eV (31%) too low and the 3 recombinations 0.28 eV (22%) too high. In rev-vdW-DF2, 29 differences between them of over 0.2 eV (0.87 on average) were 58% off, and 86% had the right sign. So rev-vdW-DF2 missed our pass mark (0.2 eV and 25%, with differences under 50% off and 85% right in sign). RPBE met it. Trends between faces are barely tested. No measured case had a halogen, a precursor or a large ligand, or was on Mo or a silicide.", "A random 162 steps were searched again on PET-MAD alone, about three times as hard and from another seed. In rev-vdW-DF2 its top was over 0.1 eV lower (about 14% of a typical barrier) in 24, and that much higher in 11. Only 10 of the lower ones were converged saddles that lead to the products, and those were at most 0.5 eV lower.", "As a test of the program alone, VASP made r²SCAN+rVV10 single points on the same structures for 1099 steps of smaller fragments without spin. Its barriers differed from our DFT code's by a mean 0.004 eV (0.6% of their mean size), and by at most 0.03."], "outcome": "The top is a saddle that was converged on DFT's forces, with a negative curvature along its mode. DFT relaxations from its two sides gave the structures before and after it. Those could stop at 0.05 eV/Å, so either may be a shelf and no true minimum.", "top_above_the_reactants_eV": {"rev-vdW-DF2": 0.34, "r²SCAN+rVV10": 0.55, "optB88-vdW": 0.29, "RPBE": 0.35, "range": "0.26 eV, 68% of their mean size (0.26 eV without RPBE)"}, "reaction_energy_eV": {"rev-vdW-DF2": -0.48, "r²SCAN+rVV10": -0.42, "optB88-vdW": -0.65, "RPBE": -0.5, "range": "0.23 eV, 45% of their mean size (0.23 eV without RPBE)", "signs": "agree"}, "rates": {"about": "By transition-state theory, at kT/h over the highest in free energy of the top and the two sides, with no tunnelling, diffusion or count of equivalent paths. Where two fragments meet, a constant is per site, and is to be multiplied by both coverages. The adsorbate's atoms vibrate harmonically on a rigid slab, with imaginary modes and those under 50 cm⁻¹ raised to that, which understates the entropy of what is loosely bound.", "°C": [200, 300, 400], "forward": {"rev-vdW-DF2_zero_point_change_to_the_top_eV": -0.04, "rev-vdW-DF2_prefactor_over_the_top_at_300_°C_per_s": "4.3e+12", "log10_rate_constant_per_s": {"rev-vdW-DF2": [9.4, 10.0, 10.4], "r²SCAN+rVV10": [7.2, 8.1, 8.8], "optB88-vdW": [9.9, 10.4, 10.8], "RPBE": [9.3, 9.9, 10.3], "range": [2.7, 2.3, 2.0], "range_without_RPBE": [2.7, 2.3, 2.0]}}, "backward": {"rev-vdW-DF2_zero_point_change_to_the_top_eV": -0.02, "rev-vdW-DF2_prefactor_over_the_top_at_300_°C_per_s": "4.6e+12", "log10_rate_constant_per_s": {"rev-vdW-DF2": [4.2, 5.7, 6.8], "r²SCAN+rVV10": [2.6, 4.4, 5.6], "optB88-vdW": [2.8, 4.6, 5.8], "RPBE": [3.9, 5.4, 6.5], "range": [1.6, 1.3, 1.2], "range_without_RPBE": [1.6, 1.3, 1.2]}}}, "in_rev-vdW-DF2": {"apart": {"PF*": "P to 2 Ru and 1 Si", "F*": "F to 1 Si", "P*": "P to 2 Ru and 1 Si"}, "along_the_path": {"before": {"eV_against_the_top_on_the_structures_mesh": -0.25, "parting_F1–P2_Å": 1.64, "bonded": "P to 2 Ru and 1 Si"}, "top": {"eV_against_the_top_on_the_structures_mesh": 0.0, "parting_F1–P2_Å": 1.86, "bonded": "F to 1 Si; P to 2 Ru and 1 Si"}, "after": {"eV_against_the_top_on_the_structures_mesh": -0.81, "parting_F1–P2_Å": 3.09, "bonded": "F to 1 Si; P to 2 Ru and 1 Si"}}, "at_the_top": {"bonds_to_the_slab_Å": {"F1–Si(s)": [2.03], "P2–Ru(s)": [2.33, 2.33], "P2–Si(s)": [2.68]}, "own_bonds_Å": {"F1–P2": 1.86}, "bader_charge_e": -0.42, "bader_charges_e": {"F1": -0.79, "P2": 0.37}, "work_function_eV": {"clean": 5.14, "with_it": 5.27}, "d_band_centre_of_the_bonded_atoms_when_clean_eV": -1.33, "largest_move_of_a_slab_atom_Å": 0.17, "wavenumbers_cm-1": "110i 143 147 229 311 412", "structure_Å": "F1 0.00 0.00 2.13; P2 1.49 -1.06 1.79; Si(s) -0.21 0.15 0.12; Ru(s) 2.41 0.05 -0.04; Ru(s) 0.75 -2.29 -0.04"}}, "run_times": ["a search for a fragment's poses with the learned potential PET-MAD (66 atoms): 119 s on 16 vCPUs (Intel Xeon).", "a search for a step's saddles with the learned potential PET-MAD (66 atoms): 947 s on 16 vCPUs (AMD EPYC).", "rev-vdW-DF2 search for a saddle and its ends in our DFT code, with the learned potential PET-MAD choosing the steps (66 atoms): 425 s on 16 vCPUs (Intel Xeon).", "rev-vdW-DF2 relaxation of a slab in our DFT code (64 atoms): 22 s on 16 vCPUs (AMD EPYC).", "rev-vdW-DF2 single point on a slab in our DFT code, with a search for lower electronic states, 3 runs (64 to 66 atoms): 13 to 212 s each on 16 vCPUs (AMD EPYC, Intel Xeon).", "r²SCAN+rVV10 single point on a slab in our DFT code, with a search for lower electronic states, 2 runs (64 to 66 atoms): 57 to 110 s each on 16 vCPUs (AMD EPYC).", "optB88-vdW single point on a slab in our DFT code, with a search for lower electronic states, 2 runs (64 to 66 atoms): 25 to 32 s each on 16 vCPUs (AMD EPYC).", "RPBE single point on a slab in our DFT code, with a search for lower electronic states, 2 runs (64 to 66 atoms): 15 to 42 s each on 16 vCPUs (AMD EPYC, Intel Xeon).", "searches for saddles and their ends with a learned potential, and not DFT (66 atoms): 11 s on one shared H100.", "rev-vdW-DF2 force constants of an adsorbate by finite differences in our DFT code (66 atoms): 304 s on 16 vCPUs (Intel Xeon)."]}